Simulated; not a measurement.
{"formula": "KNa5Br6", "space_group": "C2/m", "property": "effective masses", "method": {"name": "r²SCAN+rVV10 without spin–orbit coupling or phonons, as the bare bands' conductivity masses, averaged over each edge's carriers at 300 K", "program": "The DFT code and BoltzTraP2 26.3.1", "known_error": "In our tests against HSE06 with spin–orbit coupling, r²SCAN's mean masses were 8% off for the electrons of 12 semiconductors and 13% off for the holes of nine, which were mostly too light."}, "notes": ["A carrier's mass is the harmonic mean over directions.", "The distance to the next band is the least at one k-point, among the states within 0.1 eV of the edge.", "The remaining notes are on the crystal's structure and ground state.", "The gap of a halide in r²SCAN+rVV10 is typically 25 to 35% too narrow, by our tests."], "values": {"electron_mass_mₑ": 0.34, "electron_density_of_states_mass_mₑ": 0.34, "effective_density_of_conduction_states_at_300_K_per_cm3": 4.9e+18, "conduction_bottom_at": "Γ", "distance_to_the_next_conduction_band_eV": 1.81, "hole_mass_mₑ": 2.7, "hole_masses_by_direction_mₑ": {"along [101]": 2.2, "along [10−1]": 2.8, "along b": 3.3}, "hole_density_of_states_mass_mₑ": 3.8, "effective_density_of_valence_states_at_300_K_per_cm3": 1.9e+20, "valence_top_at": "Γ", "distance_to_the_next_valence_band_eV": 0.0}, "structure": {"cell": {"a": 7.376, "b": 12.77, "c": 7.364, "beta": 109.56}, "sites": [["K", "2a", 0, 0, 0], ["Na", "2d", 0, 0.5, 0.5], ["Na", "4g", 0, 0.3326, 0], ["Na", "4h", 0, 0.1639, 0.5], ["Br", "4i", 0.2616, 0, 0.7388], ["Br", "8j", 0.2385, 0.3251, 0.7427]], "relaxed_in": "r²SCAN+rVV10", "starting_structure": "a calculated one from the Alexandria database"}, "ground_state": {"method": "r²SCAN+rVV10", "program": "dft", "energy_above_hull_meV_per_atom": 13, "magnetic_order": "none"}, "run_times": {"this_property": ["r²SCAN+rVV10 single point with band energies, 6 runs (12 atoms, 3×3×3 k-mesh): from 4 s (bands at 63 k-points) to 8 s (bands at 320 k-points) on 16 vCPUs (AMD EPYC), summing to 36 s.", "BoltzTraP2, band interpolation and Boltzmann transport (12 atoms, 8 bands, 629 irreducible k-points): 27 s on 4 vCPUs (Intel Xeon).", "Together these used 11 vCPU-minutes."]}}